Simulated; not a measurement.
{"subject": "diamond with N on 1.56% of the C sites (2.8×10²¹ cm⁻³)", "series": ["Dopants on 1.56% of the C sites of diamond (2.8×10²¹ cm⁻³)", "N in diamond"], "host": {"name": "diamond", "space_group": "Fd-3m", "conventional_vectors_ang": {"a": [3.56, 0.0, 0.0], "b": [0.0, 3.56, 0.0], "c": [0.0, 0.0, 3.56]}, "about": "Its lattice was relaxed beforehand in our DFT code, with r²SCAN.", "conduction_edge_at": "0.73 of the way from Γ to X", "valence_edge_at": "Γ"}, "cell": {"about": "One neutral dopant in a periodic cell with the undoped lattice, so the dopants form an ordered array, all of them substitutional, with no pairs, clusters or compensating defects. It doesn't show whether so much can be dissolved, or how much of it would be active in a real sample. In particular, one neutral dopant can't form a negative DX centre by taking another's electron.", "formula": "C63N", "nearest_dopants_apart_ang": 7.1, "vectors_ang": [[7.119, 0.0, 0.0], [0.0, 7.119, 0.0], [0.0, 0.0, 7.119]]}, "structure": {"method": "r²SCAN in VASP 6.6.1 (our patched build), on a k-mesh of 4×4×4, shifted off Γ, with our own optimiser. PBEsol first relaxed 6 starts with no symmetry in a cell of 64 atoms: the dopant on its site, with its neighbours moved out or in, with a bond broken in either of two ways, and shaken. r²SCAN then relaxed the lowest few there, each with the symmetry that it nearly had, and the best once more with no symmetry and a bond stretched. A form with less symmetry is taken only if it's lower by about 0.03 eV. In r²SCAN, a dopant whose valence differs from the replaced atom's began with a moment, and unless one is given lost it, or was lower without it. A hybrid's own relaxation, which wasn't run, might trap a carrier that this leaves free.", "site": "C site, beside 4 C", "point_group": "3m", "keeps_the_site's_symmetry": false, "dopant's_move_ang": 0.23, "bonds_ang": ["C 1.472", "C 1.472", "C 1.472", "C 2.024"], "moment_bohr_magnetons": 1.0, "the_replaced_atom's_bonds_ang": ["C 1.541", "C 1.541", "C 1.541", "C 1.541"], "atoms_near_the_dopant_ang": ["N 0.000 0.000 0.000", "C -0.779 -0.779 -0.976", "C -0.779 0.976 0.779", "C 0.976 -0.779 0.779", "C 1.169 1.169 -1.169", "C 0.124 -1.670 1.670", "C -1.670 0.123 1.670", "C -1.670 -1.670 -0.123", "C 0.135 1.892 1.638", "C 0.135 -1.638 -1.892", "C 1.892 0.135 1.638", "C 1.892 -1.638 -0.135", "C -1.638 0.135 -1.892", "C -1.638 1.892 -0.135", "C 0.156 1.929 -1.929", "C 1.929 0.156 -1.929", "C 1.929 1.929 -0.156", "C -0.766 -2.553 0.766", "C -0.766 -0.766 2.553", "C -2.553 -0.766 0.766", "C -2.537 1.020 -1.020", "C 1.020 -2.537 -1.020", "C 1.020 1.020 2.537", "C 2.792 -0.748 -1.021", "C 2.792 1.021 0.748", "C -0.748 2.792 -1.021", "C -0.748 1.021 -2.792", "C 1.021 2.792 0.748", "C 1.021 -0.748 -2.792", "C 0.130 0.130 3.435", "C 0.130 -3.435 -0.130", "C -3.435 0.130 -0.130"], "other_forms": [{"energy_over_it_eV": 0.83, "site": "C site, beside 4 C", "point_group": "-43m", "keeps_the_site's_symmetry": true, "dopant's_move_ang": 0.0, "bonds_ang": ["C 1.593", "C 1.593", "C 1.593", "C 1.593"]}]}, "lattice_strain": {"method": "r²SCAN in VASP 6.6.1 (our patched build): the doped cell's stress, less the undoped cell's and corrected for the plane waves' cutoff and the forces left on its atoms, over the host's stiffness. This is the strain that would free the cell, to first order, averaged over the dopant's orientations. It includes the free carriers' own effect. The bands below are at the undoped lattice, and the gap's further change is the undoped host's under this strain, in r²SCAN.", "known_error": "Against measured lattices, for 17 dopants in Si, Ge, diamond, GaAs, GaSb and two oxides, the median error in the strain over the dopants' density was 0.25 Å³, or 9%, with every sign right, which passed our check. In those oxides, Nb's in SrTiO₃ was 1% too large, and Sn's in In₂O₃ 37% too small. It has no layered host.", "mean_linear_strain_percent": 0.149, "linear_strain_over_the_dopants'_density_ang3": 0.54, "gap's_further_change_eV": -0.01}, "bands": {"method": "Each method is a self-consistent run in VASP 6.6.1 (our patched build) on the structure above, with a Gaussian smearing of 0.08 eV and no spin–orbit coupling. Our own script unfolds its orbitals by projecting them on the host's Bloch states. A doped cell's band edge is where most of the weight of the host's edge state has gone, so the dopant's own states may lie in the gap beyond it. Where the dopant splits degenerate states, an edge or valley is the mean of those that fold onto one k-point of the cell. Changes are from the same cell with no dopant, and an edge's own shift is against the mean potential at the cores of the host's atoms beyond the dopant's neighbours. A share on an atom is that of the weight within all the atoms' spheres. Carriers count as free where over half of their orbital (or 35%, if that gives a whole number of them) lies on the host's few states nearest the edge, or nearly all on its nearest dozen, and the edge itself holds some. Two filled orbitals that share one such state evenly count as one. The plane waves reach 430 eV, with the PAW files C_GW and N_GW. Levels are from the doped cell's valence edge, and their ranges are over the k-points that were run. The dopant's own are the states with over a quarter of their weight on it, within the energies that were looked at.", "known_error": "Which of a dopant's carriers are bound, and its own levels, weren't checked against measurements, and one dopant in a cell can't be a mixture of charge states. Mo on 6.25% of In₂O₃'s In sites has no free electrons here in HSE06, though measured Mo-doped films have 2 to 5×10²⁰ cm⁻³. In our tests on F in ZnO and Al in Si, a cutoff of 620 eV with finer grids moved the meta-GGAs' change of gap, Fermi level and mass by at most 1%. For Al in 54 atoms of Si, a finer k-mesh moved HSE06's by 3%, 1% and under 1%. The array's shape matters. For 147 dopants in two shapes of cell, scaled to one concentration, r²SCAN's change of gap differed by a median of 0.012 eV (28% of it), and for one in ten by over 0.04 eV, or more than its own size.", "HSE06, a screened hybrid": {"k_mesh": "3×3×3, through Γ", "spin": "It was started with a moment, and the array's moments are all parallel. An edge's level is the two spins' mean.", "outcome": "It gives no free carriers.", "moment_bohr_magnetons": {"cell": 1.0, "in_the_dopant's_sphere": 0.18, "in_its_neighbours'": 0.41}, "undoped_gap_eV": 5.295, "gap_change_eV": -0.065, "conduction_edge": {"shift_eV": -0.099, "weight_kept_percent": 78, "on_the_dopant_percent": 5.0, "split_in_the_minority_spin_between": [{"shift_eV": -0.507, "weight_percent": 29}, {"shift_eV": -0.086, "weight_percent": 49}, {"shift_eV": 0.526, "weight_percent": 17}], "minority_spin_over_majority_eV": -0.284}, "valence_edge": {"shift_eV": -0.034, "weight_kept_percent": 96, "on_the_dopant_percent": 3.6, "split_in_the_minority_spin_between": [{"shift_eV": -0.102, "weight_percent": 66}, {"shift_eV": 0.189, "weight_percent": 30}], "minority_spin_over_majority_eV": 0.048}, "gap_between_the_cell's_filled_and_empty_bands_at_the_k_points_run_eV": 1.899, "impurity_bands_in_the_gap": [{"spin": "majority", "mean_eV": 2.4, "range_eV": [2.0, 2.54], "filled_percent": 100, "on_the_dopant_percent": 27, "on_its_neighbours_percent": 48, "can_hold_electrons": 1}, {"spin": "minority", "range_at_its_few_k_points_eV": [4.44, 5.29], "on_the_dopant_percent": 19, "on_its_neighbours_percent": 43, "can_hold_electrons": 1}], "dopant's_own_levels": [{"shell": "p", "lies": "in the gap", "spin": "majority", "mean_eV": 2.41, "range_eV": [2.31, 2.54], "filled_percent": 100, "on_the_dopant_percent": 27}], "energies_looked_at_eV": [-0.1, 8.5], "notes": ["The cell's own gap is narrower than that between these edges, since other states lie between them.", "Its k-mesh is too coarse to give a wide band's mean level or filling, and may part one such band into several entries."]}, "r²SCAN, a meta-GGA": {"k_mesh": "6×6×6, shifted off Γ", "spin": "It was started with a moment, and the array's moments are all parallel. An edge's level is the two spins' mean.", "outcome": "It gives no free carriers.", "moment_bohr_magnetons": {"cell": 1.0, "in_the_dopant's_sphere": 0.17, "in_its_neighbours'": 0.41}, "undoped_gap_eV": 4.331, "gap_change_eV": -0.056, "conduction_edge": {"shift_eV": -0.089, "weight_kept_percent": 81, "on_the_dopant_percent": 5.0, "split_in_the_minority_spin_between": [{"shift_eV": -0.395, "weight_percent": 33}, {"shift_eV": -0.088, "weight_percent": 48}, {"shift_eV": 0.53, "weight_percent": 13}], "minority_spin_over_majority_eV": -0.245}, "valence_edge": {"shift_eV": -0.033, "weight_kept_percent": 96, "on_the_dopant_percent": 3.7, "split_in_the_minority_spin_between": [{"shift_eV": -0.099, "weight_percent": 66}, {"shift_eV": 0.171, "weight_percent": 30}], "minority_spin_over_majority_eV": 0.038}, "gap_between_the_cell's_filled_and_empty_bands_at_the_k_points_run_eV": 1.159, "impurity_bands_in_the_gap": [{"spin": "majority", "mean_eV": 2.29, "range_eV": [1.87, 2.45], "filled_percent": 100, "on_the_dopant_percent": 27, "on_its_neighbours_percent": 47, "can_hold_electrons": 1}], "dopant's_own_levels": [{"shell": "p", "lies": "in the gap", "spin": "majority", "mean_eV": 2.3, "range_eV": [2.01, 2.45], "filled_percent": 100, "on_the_dopant_percent": 28}], "energies_looked_at_eV": [-0.1, 7.5], "notes": ["The cell's own gap is narrower than that between these edges, since other states lie between them."]}, "TASK, a meta-GGA made for band gaps": {"k_mesh": "6×6×6, shifted off Γ", "spin": "It was started with a moment, and the array's moments are all parallel. An edge's level is the two spins' mean.", "outcome": "It gives no free carriers.", "moment_bohr_magnetons": {"cell": 1.0, "in_the_dopant's_sphere": 0.18, "in_its_neighbours'": 0.43}, "undoped_gap_eV": 4.302, "gap_change_eV": -0.054, "conduction_edge": {"shift_eV": -0.097, "weight_kept_percent": 80, "on_the_dopant_percent": 5.0, "split_in_the_minority_spin_between": [{"shift_eV": -0.442, "weight_percent": 32}, {"shift_eV": -0.084, "weight_percent": 48}, {"shift_eV": 0.505, "weight_percent": 14}], "minority_spin_over_majority_eV": -0.258}, "valence_edge": {"shift_eV": -0.043, "weight_kept_percent": 96, "on_the_dopant_percent": 3.7, "split_in_the_minority_spin_between": [{"shift_eV": -0.1, "weight_percent": 66}, {"shift_eV": 0.159, "weight_percent": 30}], "minority_spin_over_majority_eV": 0.051}, "gap_between_the_cell's_filled_and_empty_bands_at_the_k_points_run_eV": 1.13, "impurity_bands_in_the_gap": [{"spin": "majority", "mean_eV": 2.2, "range_eV": [1.74, 2.37], "filled_percent": 100, "on_the_dopant_percent": 27, "on_its_neighbours_percent": 47, "can_hold_electrons": 1}], "energies_looked_at_eV": [-0.1, 7.7], "notes": ["The cell's own gap is narrower than that between these edges, since other states lie between them."]}, "LAK, a meta-GGA made for gaps and bonding": {"k_mesh": "6×6×6, shifted off Γ", "spin": "It was started with a moment, and the array's moments are all parallel. An edge's level is the two spins' mean.", "outcome": "It gives no free carriers.", "moment_bohr_magnetons": {"cell": 1.0, "in_the_dopant's_sphere": 0.18, "in_its_neighbours'": 0.42}, "undoped_gap_eV": 4.748, "gap_change_eV": -0.081, "conduction_edge": {"shift_eV": -0.109, "weight_kept_percent": 77, "on_the_dopant_percent": 5.2, "split_in_the_minority_spin_between": [{"shift_eV": -0.484, "weight_percent": 29}, {"shift_eV": -0.093, "weight_percent": 48}, {"shift_eV": 0.438, "weight_percent": 16}], "minority_spin_over_majority_eV": -0.259}, "valence_edge": {"shift_eV": -0.029, "weight_kept_percent": 96, "on_the_dopant_percent": 3.8, "split_in_the_minority_spin_between": [{"shift_eV": -0.098, "weight_percent": 66}, {"shift_eV": 0.187, "weight_percent": 30}], "minority_spin_over_majority_eV": 0.041}, "gap_between_the_cell's_filled_and_empty_bands_at_the_k_points_run_eV": 1.344, "conduction_band_at_the_level_that_one_electron_for_each_dopant_would_reach": {"slope_over_the_undoped_band's": 1.09, "at_each_pair_of_k_points": [1.18, 1.02], "with_only_the_seven_nearest_put_down_to_the_array": 1.07, "with_the_array's_own_slowing": 0.79, "weight_kept_percent": 77, "on_the_dopant_percent": 3.1, "mostly_in_its_shell": "s", "on_the_replaced_atom_when_undoped_percent": 1.6}, "impurity_bands_in_the_gap": [{"spin": "majority", "mean_eV": 2.41, "range_eV": [2.01, 2.56], "filled_percent": 100, "on_the_dopant_percent": 27, "on_its_neighbours_percent": 48, "can_hold_electrons": 1}, {"spin": "minority", "mean_eV": 4.48, "range_eV": [3.91, 4.75], "filled_percent": 0, "on_the_dopant_percent": 19, "on_its_neighbours_percent": 43, "can_hold_electrons": 1}], "dopant's_own_levels": [{"shell": "p", "lies": "in the gap", "spin": "majority", "mean_eV": 2.42, "range_eV": [2.21, 2.56], "filled_percent": 100, "on_the_dopant_percent": 27}], "energies_looked_at_eV": [-0.1, 7.9], "notes": ["The cell's own gap is narrower than that between these edges, since other states lie between them."]}, "agreement": "The methods agree on the number of free carriers. At the undoped lattice the gap narrows in HSE06, r²SCAN, TASK and LAK."}, "run_times": ["PBEsol relaxation of a doped cell in VASP, 6 runs (64 atoms): 139 to 407 s each on 8 vCPUs (AMD EPYC).", "r²SCAN relaxation of a doped cell in VASP (64 atoms): 580 s on 16 vCPUs (AMD EPYC).", "r²SCAN relaxation of a doped cell in VASP (64 atoms): 314 s on 8 vCPUs (AMD EPYC).", "r²SCAN relaxation of a doped cell in VASP (64 atoms): 1,680 s on 32 vCPUs (AMD EPYC).", "r²SCAN stress of the doped cell in VASP (64 atoms): 1,005 s on 16 vCPUs (AMD EPYC).", "r²SCAN stress of the undoped cell in VASP (64 atoms): 388 s on 8 vCPUs (AMD EPYC).", "r²SCAN bands of the doped cell in VASP (64 atoms): 452 s on 32 vCPUs (AMD EPYC).", "r²SCAN bands of the undoped cell in VASP (64 atoms): 96 s on 32 vCPUs (AMD EPYC).", "TASK bands of the doped cell in VASP (64 atoms): 906 s on 32 vCPUs (AMD EPYC).", "TASK bands of the undoped cell in VASP (64 atoms): 151 s on 32 vCPUs (AMD EPYC).", "LAK bands of the doped cell in VASP (64 atoms): 431 s on 32 vCPUs (AMD EPYC).", "LAK bands of the undoped cell in VASP (64 atoms): 108 s on 32 vCPUs (AMD EPYC).", "HSE06 bands of the doped cell in VASP (64 atoms): 2,945 s on 32 vCPUs (AMD EPYC).", "HSE06 bands of the undoped cell in VASP (64 atoms): 1,536 s on 32 vCPUs (AMD EPYC)."]}